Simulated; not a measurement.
{"formula": "CdMoTeO6", "space_group": "P-42_1m", "property": "an insulator's quasiparticle gap, with spin–orbit coupling", "method": {"name": "G₀W₀ with spin–orbit coupling, starting from the crystal as relaxed in r²SCAN+rVV10", "program": "dft", "run_in": "G₀W₀ with spin–orbit coupling", "as_run": ["G₀W₀ from r²SCAN, by the DFT code, on the structure that r²SCAN+rVV10 relaxed in the DFT code, with the screening's full dependence on frequency and without phonons. Each band edge is then moved as spin–orbit coupling moves it in r²SCAN."], "by_quantity": ["band gap, least direct gap: G₀W₀ from r²SCAN, plus r²SCAN's shift by spin–orbit coupling"], "in_general": "One step of many-body perturbation theory corrects the band edges, usually r²SCAN's. With elements beyond Ni, each then moves as spin–orbit coupling moves it in r²SCAN. Excitons and phonons are left out. On 23 heavy-atom crystals it missed measured gaps by 0.2 eV on average and 0.9 at worst, mostly too wide. Beyond those, CsF's was 0.8 too narrow. Copper's filled d levels make gaps about 1 eV too narrow, probably partly because our basis is incomplete. The DFT code calculates the quasiparticle levels, and r²SCAN's with and without the coupling. Our own scripts extrapolate the first in plane waves and k-points, interpolate them onto the crystal's denser bands, and add the coupling's effect.", "caveats": ["No parameter was fitted to measurement, but r²SCAN is G₀W₀'s usual start here because it came nearest to measured gaps in tests, which may have included this crystal."]}, "notes": ["G₀W₀ from r²SCAN, by the DFT code, on the structure that r²SCAN+rVV10 relaxed in the DFT code, with the screening's full dependence on frequency and without phonons. Each band edge is then moved as spin–orbit coupling moves it in r²SCAN."], "caution": "Some of these results are doubtful; see the notes after them.", "structure": {"cell": {"a": 5.261, "c": 8.991}, "sites": [["Cd", "2a", 0, 0, 0], ["Mo", "2c", 0, 0.5, 0.3155], ["Te", "2c", 0, 0.5, 0.7383], ["O", "4e", 0.1821, 0.6821, 0.4321], ["O", "4e", 0.2823, 0.7823, 0.7869], ["O", "4e", 0.306, 0.806, 0.1258]], "relaxed_in": "r²SCAN+rVV10", "starting_structure": "a measured one from the Crystallography Open Database"}, "values": {"band_gap_by_G₀W₀_plus_r²SCAN's_shift_by_spin–orbit_coupling_in_eV": 4.95, "least_direct_gap_by_G₀W₀_plus_r²SCAN's_shift_by_spin–orbit_coupling_in_eV": 5.01, "excess_of_the_least_direct_gap_over_the_band_gap_by_G₀W₀_plus_r²SCAN's_shift_by_spin–orbit_coupling_in_eV": 0.05}, "notes_on_the_results": {"notes": ["Band gap in G₀W₀, with spin–orbit coupling: 4.95 eV, indirect, from a point near k = (0.38, 0.38, 0.5) to R. The least direct gap is 5.01 eV, at a point near k = (0.46, 0.04, 0.5). Other k-points, in another valley or along a flat band, lie so near an edge in energy that whether the gap is direct is too close to tell. Here k is in the reciprocal axes of the conventional cell. Without the coupling the band gap is 4.98 eV. The steps and the error that follow are of that gap.", "In r²SCAN without rVV10, G₀W₀'s two edge states lie 3.48 eV apart. With bare exact exchange in place of r²SCAN's exchange and correlation they would lie 12.0 eV apart, so screening takes back 7.0 eV. The quasiparticles' weights Z are 0.77 at the top and 0.78 at the bottom.", "Convergence: 32 k-points, with the screening and the empty bands cut off at 100 eV, give an unconverged 4.86 eV. Extrapolating the mesh, from 8 and 32 points, changes that by −0.01 eV. Extrapolating the basis, by runs with harder PAW files and cutoffs of up to 260 eV on a coarser mesh, and by a remainder that is fitted to higher cutoffs in small cells, changes it by +0.14 eV. An edge lies between the mesh's points, where the correction is interpolated. The numerical error is about ±0.06 eV, mostly from the basis."], "on_the_method": {"caveats": ["An edge lies between the mesh's points, where the correction is interpolated. The numerical error is about ±0.06 eV, mostly from the basis."], "uncertainty_of_the_calculation": {"band gap": "0.06 eV"}}}, "run_times": {"this_calculation": ["G₀W₀@r²SCAN quasiparticle energies with their ground state, 4 runs (18 atoms): from 16 s (4 k-points, 651 bands, 100 eV screening cutoff) to 68 s (4 k-points, 1,284 bands, 165 eV screening cutoff) on 4 vCPUs (AMD EPYC), summing to 2.6 min.", "G₀W₀@r²SCAN quasiparticle energies with their ground state, 2 runs (18 atoms): 52 s (4 k-points, 2,455 bands, 260 eV screening cutoff) and 1.7 min (32 k-points, 651 bands, 100 eV screening cutoff) on 16 vCPUs.", "r²SCAN+rVV10 single point with band energies, 2 runs (18 atoms, 36 k-points): 9 s (bands at 3 k-points) and 10 s (bands at 4 k-points) on 4 vCPUs (AMD EPYC).", "r²SCAN single point, 2 runs (18 atoms): 18 s (36 k-points) and 24 s (150 k-points) on 4 vCPUs (AMD EPYC).", "r²SCAN single point with band energies, 4 runs (18 atoms, 36 k-points): from 9 s (bands at 3 k-points) to 32 s (bands at 45 k-points) on 4 vCPUs (AMD EPYC), summing to 81 s.", "r²SCAN+SOC single point with band energies (18 atoms, 36 k-points, with a search for the band edges over many further k-points): 16 s on 16 vCPUs (AMD EPYC).", "Together these used 65 vCPU-minutes."]}}